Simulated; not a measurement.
{"material": "amorphous In₄₁Sn₃₉Zr₂₀ oxide", "family": "amorphous oxide semiconductors", "design": {"base": "In", "second": "Zr", "second_percent": 20, "third": "Sn", "third_percent": 39, "fourth": null, "fourth_percent": 0}, "nominal_atomic_percent": {"In": 14.67, "O": 64.22, "Sn": 13.95, "Zr": 7.16}, "method": "One cell of this glass, which learned potentials quenched from the melt and DFT then relaxed. One cell's values scatter about the glass's. Springs kept the hot anions from pairing. So fast a quench leaves more disorder than a real glass has, and the composition may really crystallise or unmix. VASP then calculated the cells in r²SCAN+rVV10 at one k-point, without spin. A cell counts as relaxed if no force is over 0.15 eV/Å. A learned potential proposes how the ions follow a strain or a field, and directions in which it slides are pinned. That can leave one cell's modulus a fifth too high. The moduli are Voigt's averages, an upper bound. Neighbours are counted within 1.32 times the cation's usual distance to its three nearest anions, and their means are over the cations. The mean bond length averages each kind of bond's median. The formation energy is from the elements' crystals and molecules, whose runs had their own cutoff and k-meshes, with no correction. The electrons' responses are plain r²SCAN's. The spectrum is of independent electrons on a finer mesh, with the empty bands raised by HSE06's shift. Tauc's line is fitted where α is 30,000 to 200,000 per cm, and no gap is given where it ends well below the cells' lowest transitions. The index is at 633 nm, from ε∞ in a finite field, with that spectrum's dispersion.", "check_against_measurements": {"summary": "Against measurements on dense films and bulk glasses of oxides and oxynitrides, this method's mean error, and its root-mean-square error in a change, were: density 1% low and 5% (45 cases); Young's modulus 18% low and 21% (29 cases); index 1% high and 3% (34 cases); dielectric constant κ 3% low and 37% (76 cases); Tauc gap 13% low and 23% (31 cases, and 1 with no value). Over amorphous materials of all sorts, they were 1% high and 2% for 50 bond lengths, and 1% high and 13% for 53 coordination numbers. No formation energy or thermal conductivity was compared.", "properties": {"density": {"bar": "met", "least_change_taken_as_resolved": "12%"}, "Young's modulus": {"bar": "missed, with an error in a change of 21% (23% among films), against a bar of 11% and 64% for predicting no change", "least_change_taken_as_resolved": "26%"}, "refractive index": {"bar": "missed, with an error in a change of 4.1% among films, against a bar of 3.5% and 19% for predicting no change", "least_change_taken_as_resolved": "7%"}, "dielectric constant κ": {"bar": "missed, with an error in a change of 37% (45% among films), against a bar of 15% and 90% for predicting no change", "least_change_taken_as_resolved": "57%"}, "mean bond length": {"bar": "missed, with an error in a change of 2.7% among films, against a bar of 2% and 22% for predicting no change", "least_change_taken_as_resolved": "4%"}, "mean coordination number": {"bar": "missed, with an error in a change of 13% (15% among films), against a bar of 10% and 69% for predicting no change", "least_change_taken_as_resolved": "17%"}}}, "atoms_in_the_cell": {"In": 14, "O": 63, "Sn": 13, "Zr": 8}, "density_g_per_cm3": 6.348, "youngs_modulus_gpa": 128.769, "mean_coordination": 6.0, "mean_bond_length_angstrom": 2.124, "formation_energy_ev_per_atom": -2.229, "bulk_modulus_gpa": 117.569, "shear_modulus_gpa": 48.87, "failures": [], "structure_from_the_learned_potential": {"cubic_cell_side_angstrom": 10.862, "positions_angstrom": {"In": [[9.42, 4.178, 1.74], [5.042, 2.424, 8.539], [2.145, 0.129, 9.749], [1.292, 4.939, 3.936], [6.814, 2.929, 0.303], [10.558, 2.327, 9.606], [1.856, 8.012, 9.135], [6.733, 0.998, 5.997], [10.28, 8.854, 0.17], [7.397, 7.504, 10.726], [2.302, 10.764, 5.262], [4.646, 9.17, 0.3], [0.945, 2.543, 6.579], [5.054, 9.271, 7.665]], "O": [[10.62, 3.579, 4.929], [2.08, 6.645, 2.623], [0.375, 10.009, 1.756], [10.201, 1.265, 6.25], [2.825, 10.049, 0.737], [5.082, 3.878, 10.232], [9.284, 0.47, 9.173], [8.611, 6.204, 1.296], [4.031, 9.71, 5.889], [7.539, 3.334, 2.112], [7.893, 2.552, 4.948], [3.05, 6.345, 9.665], [6.923, 8.617, 3.337], [6.422, 9.357, 9.884], [0.422, 5.943, 9.643], [8.634, 4.946, 3.756], [1.658, 6.957, 7.357], [7.933, 6.743, 5.334], [4.013, 4.424, 7.883], [5.872, 4.756, 5.551], [7.197, 5.628, 9.634], [0.134, 6.234, 5.09], [1.067, 1.588, 0.159], [0.701, 0.843, 4.073], [6.003, 0.246, 7.951], [2.026, 4.381, 6.288], [6.169, 5.713, 2.922], [2.77, 1.889, 5.775], [9.301, 3.811, 10.471], [9.864, 8.592, 6.557], [8.771, 5.105, 7.429], [1.248, 7.769, 0.505], [7.69, 0.83, 0.635], [5.348, 7.082, 7.794], [5.54, 10.34, 1.892], [3.518, 9.345, 9.125], [3.325, 4.768, 4.11], [2.697, 2.015, 2.227], [3.528, 4.955, 1.293], [8.295, 10.543, 6.535], [5.363, 2.4, 6.566], [2.04, 4.039, 10.201], [3.337, 10.496, 3.402], [8.417, 8.98, 1.061], [10.038, 2.166, 2.383], [7.013, 2.228, 9.264], [0.475, 9.558, 9.354], [9.468, 8.114, 3.746], [5.024, 2.815, 3.96], [1.636, 8.776, 4.285], [5.091, 2.15, 1.237], [6.412, 8.758, 5.884], [8.633, 10.815, 3.807], [4.112, 8.143, 2.324], [5.907, 0.244, 4.226], [9.176, 7.573, 9.652], [0.903, 1.11, 8.287], [4.594, 7.193, 4.662], [3.603, 1.618, 9.734], [1.24, 9.782, 6.769], [5.337, 7.17, 0.058], [0.551, 4.659, 1.944], [0.247, 3.761, 8.154]], "Sn": [[8.036, 6.878, 3.067], [9.284, 5.549, 9.289], [0.879, 1.073, 2.086], [8.378, 9.025, 5.178], [0.785, 7.976, 5.865], [7.543, 10.379, 2.177], [7.341, 0.255, 9.546], [4.145, 6.146, 2.88], [6.721, 3.893, 3.851], [4.566, 1.17, 2.861], [9.401, 5.16, 5.619], [6.025, 6.69, 5.971], [9.67, 1.691, 4.341]], "Zr": [[5.075, 5.757, 9.443], [1.926, 5.008, 8.276], [4.957, 9.198, 4.099], [10.272, 10.516, 7.52], [1.698, 5.722, 0.602], [3.944, 3.632, 5.759], [3.338, 2.947, 0.445], [2.031, 8.765, 2.272]]}}, "structure_relaxed_by_dft": {"cubic_cell_side_angstrom": 10.854, "positions_angstrom": {"In": [[9.418, 4.159, 1.746], [5.051, 2.405, 8.522], [2.148, 0.125, 9.734], [1.299, 4.925, 3.943], [6.802, 2.93, 0.301], [10.588, 2.357, 9.607], [1.843, 8.0, 9.132], [6.745, 0.994, 5.988], [10.255, 8.885, 0.167], [7.385, 7.51, 10.713], [2.304, 10.76, 5.272], [4.629, 9.156, 0.292], [0.938, 2.533, 6.561], [5.052, 9.268, 7.668]], "O": [[10.604, 3.57, 4.919], [2.074, 6.639, 2.61], [0.363, 10.016, 1.767], [10.177, 1.258, 6.254], [2.816, 10.056, 0.747], [5.061, 3.858, 10.209], [9.291, 0.441, 9.21], [8.618, 6.204, 1.286], [4.037, 9.716, 5.888], [7.534, 3.322, 2.11], [7.893, 2.55, 4.931], [3.038, 6.335, 9.667], [6.921, 8.608, 3.342], [6.415, 9.344, 9.864], [0.419, 5.962, 9.617], [8.633, 4.949, 3.751], [1.687, 6.953, 7.337], [7.925, 6.74, 5.348], [4.01, 4.432, 7.863], [5.881, 4.758, 5.537], [7.188, 5.616, 9.634], [0.138, 6.218, 5.108], [1.094, 1.599, 0.166], [0.722, 0.859, 4.083], [5.987, 0.258, 7.958], [2.025, 4.372, 6.257], [6.174, 5.712, 2.905], [2.793, 1.886, 5.799], [9.308, 3.82, 10.465], [9.859, 8.569, 6.558], [8.746, 5.106, 7.428], [1.221, 7.77, 0.512], [7.651, 0.831, 0.65], [5.337, 7.072, 7.794], [5.519, 10.318, 1.886], [3.517, 9.329, 9.124], [3.337, 4.765, 4.092], [2.694, 2.037, 2.233], [3.516, 4.949, 1.273], [8.287, 10.511, 6.561], [5.394, 2.416, 6.551], [2.004, 4.028, 10.177], [3.331, 10.497, 3.405], [8.394, 8.985, 1.071], [10.027, 2.148, 2.378], [7.029, 2.229, 9.256], [0.483, 9.558, 9.351], [9.472, 8.085, 3.753], [5.028, 2.808, 3.952], [1.659, 8.766, 4.29], [5.078, 2.15, 1.227], [6.397, 8.753, 5.88], [8.641, 10.789, 3.825], [4.102, 8.142, 2.323], [5.937, 0.244, 4.193], [9.161, 7.587, 9.633], [0.896, 1.114, 8.277], [4.592, 7.185, 4.65], [3.601, 1.609, 9.718], [1.232, 9.769, 6.769], [5.324, 7.158, 0.071], [0.556, 4.635, 1.948], [0.242, 3.778, 8.123]], "Sn": [[8.03, 6.872, 3.058], [9.273, 5.558, 9.288], [0.889, 1.081, 2.094], [8.371, 8.994, 5.187], [0.789, 7.968, 5.857], [7.518, 10.383, 2.202], [7.34, 0.255, 9.547], [4.149, 6.14, 2.856], [6.721, 3.891, 3.843], [4.555, 1.172, 2.851], [9.392, 5.148, 5.621], [6.013, 6.687, 5.97], [9.667, 1.68, 4.34]], "Zr": [[5.067, 5.747, 9.436], [1.925, 5.012, 8.243], [4.952, 9.19, 4.09], [10.249, 10.501, 7.529], [1.678, 5.722, 0.6], [3.955, 3.629, 5.749], [3.313, 2.942, 0.433], [2.011, 8.763, 2.272]]}}, "run_times": ["melt and quench on the learned potential PET-MAD-S 1.6 (with VASP's single points, to correct its pressure), 6 runs (98 to 103 atoms): 3,284 to 6,274 s each on 16 vCPUs (AMD EPYC).", "r²SCAN+rVV10 relaxation in VASP, 6 runs (98 to 103 atoms): 393 to 2,688 s each on 16 vCPUs (AMD EPYC, Intel Xeon).", "r²SCAN response to a field in VASP, 4 runs (98 to 103 atoms): 2,117 to 2,983 s each on 16 vCPUs (AMD EPYC, Intel Xeon).", "r²SCAN response to a field in VASP (again, by damped steps, as the Born charges had missed their sum rule) (98 atoms): 4,756 s on 16 vCPUs (AMD EPYC).", "r²SCAN+rVV10 force constants in VASP, 4 runs (98 to 103 atoms): 823 to 982 s each on 16 vCPUs (AMD EPYC, Intel Xeon).", "r²SCAN+rVV10 elastic constants in VASP, 6 runs (98 to 103 atoms): 1,091 to 1,970 s each on 16 vCPUs (AMD EPYC, Intel Xeon).", "HSE06 levels in VASP, 4 runs (98 to 103 atoms): 261 to 383 s each on 16 vCPUs (AMD EPYC, Intel Xeon).", "r²SCAN optical spectrum in VASP, 4 runs (98 to 103 atoms): 1,713 to 2,213 s each on 16 vCPUs (AMD EPYC, Intel Xeon)."]}